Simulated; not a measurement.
{"material": "Cmcm CaTi₂O₄(001) on Pnma Nb₂C(100)", "family": "joints between two conductors", "design": {"substrate": "Nb2C", "film": "CaTi2O4", "fit": 1}, "method": "One abrupt interface between two stoichiometric slabs in vacuum, at 0 K, with the film strained to the substrate. Indices are on the axes of each space group's standard setting. Each crystal was relaxed beforehand in r²SCAN+rVV10 in VASP. The learned potential PET-MAD ranked its faces and endings, and with D3 chose the arrangement, and but for magnetic metals and some other magnets set the film's thinning and inner displacements and each slab's far face, which DFT holds as they are. r²SCAN+rVV10 in our DFT code (PAW, 480 eV, dipole correction) relaxed up to 6 Å on each side of the interface, and the same atoms of each slab alone, for up to three pairs of endings. The values are those of the pair with the highest work of separation less the cost of its two cuts, which is the potential's less what the bare slabs gain in DFT.", "check_against_measurements": {"summary": "The works were compared with published values for 30 pairs. The 6 pairs of solid elements, whose values rest on estimated surface energies, were 0.27 J/m² off (root mean square), but the 24 of a metal on a carbide, nitride or boride, mostly measured as liquid drops and then raised by 28% (the median by which the solid metals' calculated surface energies exceed their liquids' measured surface tensions), were 1.3 J/m² too high on average, and their differences hardly beat predicting none (1.15 against 1.26 J/m²). The work functions of 41 faces, nearly all of elements, were 0.31 eV off, and 0.11 eV too low on average. Works between other compounds, and the distance, are unchecked. About a fifth of the library was added after this comparison: most of its magnets, ordered alloys and semimetals, every crystal of over 24 atoms, and those with Pr, Nd or a noble gas.", "properties": {"work of separation": {"bar": "missed, with an error in a change of 1.18 J/m², against a bar of 0.45 and 1.44 for predicting no change", "least_change_taken_as_resolved": "1.45 J/m²"}, "contact potential": {"bar": "missed, with an error in a change of 0.41 eV, against a bar of 0.30 and 0.82 for predicting no change", "least_change_taken_as_resolved": "0.45 eV"}}}, "warnings": ["Nothing tests how far the two crystals would react in time, or whether this interface could be grown. Other faces, endings or oxygen contents can give very different values."], "substrate": {"formula": "Nb2C", "space_group": "Pnma", "lattice_lengths_A": [10.951, 3.088, 4.964], "face": "(100)", "cells_in_the_ending": 1, "outer_planes_before_relaxing": "Nb, C at 0.9 Å, Nb at 1.7 Å, Nb at 2.7 Å", "on_the_relaxed_bare_face": "each element's outermost atom lies at a depth of 0.0 Å for Nb and 0.6 Å for C", "bare_work_function_eV": 3.49}, "film": {"formula": "CaTi2O4", "space_group": "Cmcm", "lattice_lengths_A": [3.07, 9.7, 10.027], "face": "(001)", "cells_in_the_ending": 1, "outer_planes_before_relaxing": "O, Ti at 0.4 Å, O at 1.1 Å, Ti at 1.7 Å", "on_the_relaxed_bare_face": "each element's outermost atom lies at a depth of 0.0 Å for O, 0.6 Å for Ti and 3.5 Å for Ca", "note": "The lattice lengths are the unstrained crystal's, and the bare levels the strained film's.", "bare_work_function_eV": 2.88}, "fit": "2 cells of CaTi₂O₄(001) on 2 of Nb₂C(100), with [100] along [010], in 30.7 Å² and 78 atoms; the film is strained by +2.4% and +0.6% in the plane and −0.8% along its normal", "values": {"work_of_separation_J_per_m2": 3.53, "shortest_distance_across_A": 2.13, "contact_potential_eV": -0.61}, "standard_errors": {}, "definitions": {"work_of_separation_J_per_m2": "The energy to part the interface into two relaxed slabs, with the film still strained.", "shortest_distance_across_A": "The shortest distance between an atom of the substrate and one of the film.", "contact_potential_eV": "The film's work function less the substrate's, on the bare faces that join."}, "search": ["the learned potential PET-MAD, with D3's dispersion, relaxed 64 placings of 4 pairs of endings, and has a work of separation of 3.52 J/m² for this one", "Nb₂C ends, before relaxing and in one cell of its face, in Nb, C at 0.9 Å, Nb at 1.7 Å, Nb at 2.7 Å", "CaTi₂O₄ ends, before relaxing and in one cell of its face, in O, Ti at 0.4 Å, O at 1.1 Å, Ti at 1.7 Å"], "other_endings": ["in the same DFT with Nb₂C ending in another arrangement of the same planes, which ranks 0.12 J/m² behind: contact potential −0.50 eV and work of separation 3.56 J/m², with a bare work function of 3.39 eV for Nb₂C and Ti–C nearest across (its joined cell's furthest atom, of Nb, moved 0.54 Å)", "in the same DFT with CaTi₂O₄ ending in CaO, O at 1.4 Å, Ti at 1.9 Å, O at 2.5 Å, which ranks 0.50 J/m² behind: contact potential −0.95 eV and work of separation 3.05 J/m², with a bare work function of 2.54 eV for CaTi₂O₄ and O–Nb nearest across (its joined cell's furthest atom, of O, moved 0.18 Å)"], "bonding": "shortest distance across 2.13 Å (O–Nb, the film's atom first); contacts within 1.17 times their covalent radii and 0.7 Å of both atoms' shortest: O–Nb 19.6 per nm² at 2.13–2.64 Å, Ti–C 6.5 per nm² at 2.16 Å, Ti–Nb 6.5 per nm² at 2.64 Å", "structure": {"cell_A": [[3.088, 0.0, 0.0], [0.0, 9.928, 0.0], [0.0, 0.0, 43.2]], "symbols": "Nb C Nb Nb C Nb Nb C Nb Nb C Nb Nb C Nb Nb C Nb Nb C Nb Nb C Nb Nb C Nb Nb C Nb Nb C Nb Nb C Nb Ca O O Ti O Ti O Ca O O Ti O Ti O Ca O O Ti O Ti O Ca O O Ti O Ti O Ca O O Ti O Ti O Ca O O Ti O Ti O", "substrate_atoms": 36, "positions_from_the_learned_potential_A": [[2.32, 3.66, 7.03], [0.78, 2.4, 7.6], [2.32, 1.13, 8.47], [0.77, 3.66, 9.57], [2.32, 4.94, 10.39], [0.77, 1.24, 11.22], [2.32, 3.74, 12.24], [0.77, 0.05, 13.1], [2.32, 1.32, 13.96], [0.77, 3.8, 14.98], [2.32, 2.53, 15.85], [0.77, 1.26, 16.71], [2.33, 3.72, 17.72], [0.76, 2.47, 18.56], [2.25, 1.17, 19.4], [1.04, 3.63, 20.47], [2.66, 4.96, 21.25], [0.41, 1.27, 21.98], [2.32, 8.63, 7.03], [0.78, 7.36, 7.6], [2.32, 6.09, 8.47], [0.77, 8.63, 9.57], [2.32, 9.91, 10.39], [0.77, 6.2, 11.22], [2.32, 8.7, 12.24], [0.77, 5.01, 13.1], [2.32, 6.28, 13.96], [0.77, 8.77, 14.98], [2.32, 7.5, 15.85], [0.77, 6.22, 16.71], [2.3, 8.68, 17.72], [0.79, 7.43, 18.56], [2.39, 6.14, 19.4], [0.51, 8.6, 20.47], [1.97, 9.92, 21.25], [1.14, 6.23, 21.97], [0.01, 9.39, 36.14], [0.01, 5.97, 36.17], [1.55, 8.13, 34.95], [0.01, 6.7, 34.49], [0.01, 0.52, 33.8], [1.56, 9.2, 33.17], [0.01, 7.8, 32.77], [1.55, 6.66, 31.36], [1.55, 9.85, 31.36], [0.01, 7.79, 29.94], [1.55, 9.21, 29.51], [0.01, 0.53, 28.87], [0.0, 6.74, 28.24], [1.55, 8.16, 27.81], [0.03, 9.3, 26.38], [3.08, 6.09, 26.43], [1.58, 8.08, 25.01], [3.06, 6.76, 24.57], [0.1, 0.46, 24.13], [1.74, 9.24, 23.26], [0.2, 7.94, 22.83], [1.55, 4.42, 36.14], [1.55, 1.0, 36.17], [0.01, 3.17, 34.95], [1.55, 1.74, 34.49], [1.55, 5.48, 33.8], [0.01, 4.24, 33.17], [1.55, 2.84, 32.77], [0.01, 1.69, 31.36], [0.01, 4.88, 31.36], [1.55, 2.82, 29.94], [0.01, 4.25, 29.51], [1.55, 5.49, 28.87], [1.55, 1.77, 28.24], [0.01, 3.2, 27.81], [1.52, 4.33, 26.38], [1.56, 1.13, 26.43], [3.06, 3.12, 25.01], [1.58, 1.8, 24.56], [1.45, 5.43, 24.12], [2.9, 4.28, 23.26], [1.35, 2.98, 22.82]], "relaxed_positions_A": [[2.32, 3.66, 7.03], [0.78, 2.4, 7.6], [2.32, 1.13, 8.47], [0.77, 3.66, 9.57], [2.32, 4.94, 10.39], [0.77, 1.24, 11.22], [2.32, 3.74, 12.24], [0.77, 0.05, 13.1], [2.32, 1.32, 13.96], [0.77, 3.8, 14.98], [2.32, 2.53, 15.85], [0.77, 1.26, 16.71], [2.33, 3.7, 17.72], [0.77, 2.44, 18.57], [2.26, 1.13, 19.42], [1.0, 3.6, 20.47], [2.6, 4.91, 21.31], [0.51, 1.25, 22.02], [2.32, 8.63, 7.03], [0.78, 7.36, 7.6], [2.32, 6.09, 8.47], [0.77, 8.63, 9.57], [2.32, 9.91, 10.39], [0.77, 6.2, 11.22], [2.32, 8.7, 12.24], [0.77, 5.01, 13.1], [2.32, 6.28, 13.96], [0.77, 8.77, 14.98], [2.32, 7.5, 15.85], [0.77, 6.22, 16.71], [2.3, 8.66, 17.72], [0.78, 7.4, 18.57], [2.37, 6.1, 19.42], [0.55, 8.57, 20.47], [2.04, 9.87, 21.31], [1.04, 6.21, 22.02], [0.0, 9.4, 36.29], [0.0, 5.97, 36.32], [1.55, 8.14, 35.1], [0.0, 6.71, 34.64], [0.0, 0.52, 33.95], [1.55, 9.21, 33.32], [0.0, 7.81, 32.92], [1.55, 6.66, 31.51], [1.55, 9.86, 31.51], [0.0, 7.79, 30.09], [1.55, 9.22, 29.66], [0.0, 0.53, 29.02], [-0.0, 6.74, 28.39], [1.54, 8.17, 27.96], [0.02, 9.29, 26.51], [3.07, 6.1, 26.59], [1.58, 8.1, 25.14], [3.07, 6.77, 24.71], [0.08, 0.48, 24.27], [1.73, 9.25, 23.36], [0.19, 7.91, 23.0], [1.55, 4.43, 36.29], [1.55, 1.01, 36.32], [0.0, 3.17, 35.1], [1.55, 1.74, 34.64], [1.55, 5.49, 33.95], [0.01, 4.24, 33.32], [1.55, 2.85, 32.92], [0.0, 1.7, 31.51], [0.0, 4.89, 31.51], [1.55, 2.83, 30.09], [0.0, 4.26, 29.66], [1.54, 5.5, 29.02], [1.54, 1.78, 28.39], [-0.0, 3.2, 27.96], [1.52, 4.33, 26.51], [1.56, 1.14, 26.59], [3.05, 3.13, 25.14], [1.56, 1.8, 24.71], [1.47, 5.44, 24.27], [2.9, 4.29, 23.36], [1.36, 2.94, 23.0]], "largest_force_eV_per_A": 0.048}, "run_times": ["structure search with the learned potential PET-MAD and D3 (78 atoms): 164 s on 16 vCPUs (AMD EPYC).", "r²SCAN+rVV10 relaxation of a slab in our DFT code, 5 runs (36 to 78 atoms): 86 to 1,018 s each on 16 vCPUs (AMD EPYC, Intel Xeon).", "r²SCAN+rVV10 single point of a slab in our DFT code, 5 runs (36 to 78 atoms): 73 to 1,067 s each on 16 vCPUs (AMD EPYC, Intel Xeon).", "r²SCAN+rVV10 relaxation of a slab in our DFT code, 2 runs (36 to 78 atoms): 47 to 120 s each on 16 vCPUs (AMD EPYC).", "r²SCAN+rVV10 single point of a slab in our DFT code, 2 runs (36 to 78 atoms): 49 to 183 s each on 16 vCPUs (AMD EPYC)."]}